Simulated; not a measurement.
{"formula": "La5NiRe3O16", "space_group": "P-1", "property": "band gap", "method": {"name": "HSE06, without phonons or spin–orbit coupling", "program": "dft", "known_error": "In our tests on 44 magnetic insulators of 3d metals, HSE06 missed the measured gap, mostly an edge of absorption, by 0.7 eV on average, and was usually too wide."}, "notes": ["The least direct gap is taken within one spin.", "Spin–orbit coupling, which is left out, may change this gap.", "An atomic sphere holds only a third to three quarters of a 4d or 5d ion's spin.", "Coordinates of k are in the reciprocal axes of the conventional cell.", "The remaining notes are on the crystal's structure and ground state.", "The magnetic orders were compared without spin–orbit coupling, which is strong on Re, and can change which is lowest.", "r²SCAN+U can choose the wrong magnetic order, or give one to a crystal that really has none."], "caution": "Some of these results are doubtful; see the notes after them.", "values": {"band_gap_eV": 1.44, "gap_type": "between opposite spins", "valence_top_at": "zone-boundary point k = (0.5, 0.5, −0.5)", "conduction_bottom_at": "Γ", "least_direct_gap_eV": 1.46, "least_direct_gap_at": "zone-boundary point k = (0.5, 0.5, −0.5)", "band_gap_with_spin_orbit_eV": null, "sizes_of_the_largest_moments_within_atomic_spheres_μB": {"Ni": 1.71, "Re": 0.86}}, "structure": {"cell": {"a": 5.635, "b": 5.637, "c": 10.166, "alpha": 93.51, "beta": 93.25, "gamma": 90.83}, "sites": [["La", "1a", 0, 0, 0], ["La", "2i", 0.033, 0.5051, 0.7032], ["La", "2i", 0.4868, 0.9745, 0.3038], ["Ni", "1h", 0.5, 0.5, 0.5], ["Re", "1b", 0, 0, 0.5], ["Re", "2i", 0.444, 0.4436, 0.1048], ["O", "2i", 0.0696, 0.0725, 0.6851], ["O", "2i", 0.1846, 0.286, 0.4663], ["O", "2i", 0.2251, 0.2208, 0.1752], ["O", "2i", 0.2285, 0.6953, 0.134], ["O", "2i", 0.3012, 0.8073, 0.4987], ["O", "2i", 0.2973, 0.7641, 0.8654], ["O", "2i", 0.3104, 0.3046, 0.9348], ["O", "2i", 0.4571, 0.4559, 0.6986]], "relaxed_in": "r²SCAN+U (U = 2.4 eV on Ni)", "starting_structure": "a measured one from the Crystallography Open Database"}, "ground_state": {"method": "r²SCAN+U", "program": "dft", "energy_above_hull_meV_per_atom": 16, "band_gap_eV": 0.42, "band_gap_with_spin_orbit_eV": 0.44, "magnetic_order": "ferrimagnetic"}, "notes_on_the_results": {"notes": ["The valence top is in the spin of the negative moments, and the conduction bottom in the other.", "HSE06 can hold up moments and open a false gap in a compound of a 4d or 5d metal that is really a metal, as many ruthenates and molybdates are.", "HSE06 with spin–orbit coupling isn't set up here for magnets. The change that the coupling makes in r²SCAN+U would leave a gap of 1.46 eV, but what it does to this partly filled shell there needn't hold in HSE06."]}, "run_times": {"this_property": ["HSE06 single point with band energies (25 atoms, 24 k-points, bands at 9 k-points, spin-polarised): 2.0 min on 16 vCPUs (AMD EPYC)."]}}